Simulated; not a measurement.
{"series": "a molecule that passivates one dangling bond and frees an H atom (at H104, a dangling bond on Si, backed by two Si and one Ge) in a stack of HfO₂/SiO₂ on Si₀.₇₅Ge₀.₂₅(001), by the molecule", "what_changes": "the molecule", "about": "These values are gathered from the members' own records, and the series may have further members that aren't given here. A pair of members is compared in the methods that have both. The methods disagree on it if two put it in opposite orders, each by more than any stated margin, and it's otherwise too close to tell if one is within that margin. Signs are counted likewise. A percentage is null where the mean size is within the margin. Agreement between methods doesn't show that they're right.", "quantities": [{"quantity": "the barrier from the start, in eV", "methods_and_checks": ["Plane-wave PAW DFT, with waves that fade out about a cutoff of 510 eV and end at 561, the one k-point (¼, ¼, ¼) and 0.01 eV of Gaussian smearing. A learned potential proposed each route, and r²SCAN and HSE06 each relaxed its ends and its elastic band, unless a member's note says otherwise. The other hybrids are single points on HSE06's path, and the other functionals on r²SCAN's. Each member has its own lowest route, so the partner atoms can differ, as well as what the series changes. A route has a start and an end. Each is this route's own local minimum, with the reactants or the products side by side, and their lowest form can lie well under it. A site alone was relaxed once from the clean stack's structure, with no search for lower forms. Against 10 measured activation energies of H₂'s reaction with dangling bonds and of the H's loss, with zero-point terms, HSE06 was 0.35 eV off on average (16% of their size). That missed our marks, but beat predicting no change between like cases. The others' mean misses were: HISS 0.36 eV (17%), r²SCAN 0.39 eV (18%). At the Si and Ge of a channel, its barriers counted from H₂ in the gas were on average 0.33 eV too low (21%), and its energies to free an H atom 0.48 eV too high (18%). Some of the measured barriers count from H₂ dissolved in the oxide, which could move that first error by 0.1 eV (6%) either way. Those are all in Si, SiGe, SiC or SiO₂, and no other material's, passivant's or step's energy was checked."], "members": [{"member": "HCl", "note": "In HSE06 and r²SCAN the H that is given off ends bonded to Hf140, and not as a free atom. In HSE06 and r²SCAN the program warned that an end may lie above its minimum, which would make the barrier from it too low. The two paths differ in whether Hf140–O286 changes, so some of the functionals' spread may come from that.", "HSE06": 1.28, "HISS": 1.43, "LC-ωPBE": 1.66, "r²SCAN": 1.24, "r²SCAN+rVV10": 1.26, "RPBE": 1.1}, {"member": "H₂", "note": "In HSE06 and r²SCAN the H that is given off ends bonded to Hf140, and not as a free atom. In r²SCAN the top still has the end's bonds unstretched. They change between other images, where a top of their own wasn't climbed, and could be higher. The two paths differ in whether Hf140–O286 and Hf239–O286 change, so some of the functionals' spread may come from that.", "HSE06": 1.36, "HISS": 1.33, "LC-ωPBE": 1.24, "r²SCAN": 1.4, "r²SCAN+rVV10": 1.4, "RPBE": 1.43}, {"member": "H₂O", "note": "The two functionals' paths differ, so only the values on HSE06's are given here. In HSE06 and r²SCAN the H that is given off ends bonded to Hf140, and not as a free atom. In r²SCAN the program warned that an end may lie above its minimum, which would make the barrier from it too low. The two paths differ in whether Hf140–O286 and Hf239–O286 change, so some of the functionals' spread may come from that. HSE06's start relaxed to another structure than r²SCAN's, with an atom over 0.7 Å away, so their reaction energies and the barriers from there can't be compared.", "HSE06": 1.07, "HISS": 1.14, "LC-ωPBE": 1.14}, {"member": "NH₃", "note": "In HSE06 and r²SCAN the step between the relaxed ends differs from its name, as Si93–N290 is bonded at both ends. In HSE06 and r²SCAN the H that is given off ends bonded to Hf140, and not as a free atom. The two paths differ in whether Hf239–O286 changes, so some of the functionals' spread may come from that.", "HSE06": 1.57, "HISS": 1.55, "LC-ωPBE": 1.31, "r²SCAN": 1.42, "r²SCAN+rVV10": 1.41, "RPBE": 1.51}], "agreement": {"margin": 0.05, "all methods": {"on_each_member's_sign": {"agree": 4, "disagree": 0}, "on_each_pair's_order": {"agree": 3, "disagree": 2, "too_close_to_tell": 1}}, "HISS against HSE06": {"on_each_member's_sign": {"agree": 4, "disagree": 0}, "on_each_pair's_order": {"agree": 5, "disagree": 1}, "mean_difference": 0.0425, "mean_absolute_difference_as_percent_of_the_mean_size": 5.1, "mean_absolute_difference_in_changes_between_members_as_percent_of_their_mean_size": 39.9}, "LC-ωPBE against HSE06": {"on_each_member's_sign": {"agree": 4, "disagree": 0}, "on_each_pair's_order": {"agree": 4, "disagree": 2}, "mean_difference": 0.0175, "mean_absolute_difference_as_percent_of_the_mean_size": 15.7, "mean_absolute_difference_in_changes_between_members_as_percent_of_their_mean_size": 133.5}, "r²SCAN against HSE06": {"on_each_member's_sign": {"agree": 3, "disagree": 0}, "on_each_pair's_order": {"agree": 2, "disagree": 0, "too_close_to_tell": 1}, "mean_difference": -0.05, "mean_absolute_difference_as_percent_of_the_mean_size": 5.5, "mean_absolute_difference_in_changes_between_members_as_percent_of_their_mean_size": 65.5}, "r²SCAN+rVV10 against HSE06": {"on_each_member's_sign": {"agree": 3, "disagree": 0}, "on_each_pair's_order": {"agree": 2, "disagree": 0, "too_close_to_tell": 1}, "mean_difference": -0.0467, "mean_absolute_difference_as_percent_of_the_mean_size": 5.2, "mean_absolute_difference_in_changes_between_members_as_percent_of_their_mean_size": 69.0}, "RPBE against HSE06": {"on_each_member's_sign": {"agree": 3, "disagree": 0}, "on_each_pair's_order": {"agree": 3, "disagree": 0}, "mean_difference": -0.0567, "mean_absolute_difference_as_percent_of_the_mean_size": 7.4, "mean_absolute_difference_in_changes_between_members_as_percent_of_their_mean_size": 86.2}}}, {"quantity": "the top's height over the separated reactants, with the site neutral, any molecule in the gas and any carrier at the band edge of Si₀.₇₅Ge₀.₂₅, in eV", "methods_and_checks": ["Plane-wave PAW DFT, with waves that fade out about a cutoff of 510 eV and end at 561, the one k-point (¼, ¼, ¼) and 0.01 eV of Gaussian smearing. A learned potential proposed each route, and r²SCAN and HSE06 each relaxed its ends and its elastic band, unless a member's note says otherwise. The other hybrids are single points on HSE06's path, and the other functionals on r²SCAN's. Each member has its own lowest route, so the partner atoms can differ, as well as what the series changes. A route has a start and an end. Each is this route's own local minimum, with the reactants or the products side by side, and their lowest form can lie well under it. A site alone was relaxed once from the clean stack's structure, with no search for lower forms. Against 10 measured activation energies of H₂'s reaction with dangling bonds and of the H's loss, with zero-point terms, HSE06 was 0.35 eV off on average (16% of their size). That missed our marks, but beat predicting no change between like cases. The others' mean misses were: HISS 0.36 eV (17%), r²SCAN 0.39 eV (18%). At the Si and Ge of a channel, its barriers counted from H₂ in the gas were on average 0.33 eV too low (21%), and its energies to free an H atom 0.48 eV too high (18%). Some of the measured barriers count from H₂ dissolved in the oxide, which could move that first error by 0.1 eV (6%) either way. Those are all in Si, SiGe, SiC or SiO₂, and no other material's, passivant's or step's energy was checked."], "members": [{"member": "HCl", "note": "In HSE06 and r²SCAN the H that is given off ends bonded to Hf140, and not as a free atom. In HSE06 and r²SCAN the program warned that an end may lie above its minimum, which would make the barrier from it too low. The two paths differ in whether Hf140–O286 changes, so some of the functionals' spread may come from that.", "HSE06": 0.88, "HISS": 0.95, "LC-ωPBE": 1.24, "r²SCAN": 0.62, "r²SCAN+rVV10": 0.35, "RPBE": 1.13}, {"member": "H₂", "note": "In HSE06 and r²SCAN the H that is given off ends bonded to Hf140, and not as a free atom. In r²SCAN the top still has the end's bonds unstretched. They change between other images, where a top of their own wasn't climbed, and could be higher. The two paths differ in whether Hf140–O286 and Hf239–O286 change, so some of the functionals' spread may come from that.", "HSE06": 1.16, "HISS": 1.08, "LC-ωPBE": 1.05, "r²SCAN": 1.14, "r²SCAN+rVV10": 1.04, "RPBE": 1.43}, {"member": "H₂O", "note": "In HSE06 and r²SCAN the H that is given off ends bonded to Hf140, and not as a free atom. In r²SCAN the program warned that an end may lie above its minimum, which would make the barrier from it too low. The two paths differ in whether Hf140–O286 and Hf239–O286 change, so some of the functionals' spread may come from that. HSE06's start relaxed to another structure than r²SCAN's, with an atom over 0.7 Å away, so their reaction energies and the barriers from there can't be compared.", "HSE06": 0.98, "HISS": 1.04, "LC-ωPBE": 1.12, "r²SCAN": 0.71, "r²SCAN+rVV10": 0.5, "RPBE": 1.12}, {"member": "NH₃", "note": "In HSE06 and r²SCAN the step between the relaxed ends differs from its name, as Si93–N290 is bonded at both ends. In HSE06 and r²SCAN the H that is given off ends bonded to Hf140, and not as a free atom. The two paths differ in whether Hf239–O286 changes, so some of the functionals' spread may come from that.", "HSE06": 0.9, "HISS": 0.94, "LC-ωPBE": 0.98, "r²SCAN": 0.64, "r²SCAN+rVV10": 0.4, "RPBE": 1.12}], "agreement": {"margin": 0.05, "all methods": {"on_each_member's_sign": {"agree": 4, "disagree": 0}, "on_each_pair's_order": {"agree": 1, "disagree": 3, "too_close_to_tell": 2}}, "HISS against HSE06": {"on_each_member's_sign": {"agree": 4, "disagree": 0}, "on_each_pair's_order": {"agree": 4, "disagree": 0, "too_close_to_tell": 2}, "mean_difference": 0.0225, "mean_absolute_difference_as_percent_of_the_mean_size": 6.4, "mean_absolute_difference_in_changes_between_members_as_percent_of_their_mean_size": 51.1}, "LC-ωPBE against HSE06": {"on_each_member's_sign": {"agree": 4, "disagree": 0}, "on_each_pair's_order": {"agree": 2, "disagree": 3, "too_close_to_tell": 1}, "mean_difference": 0.118, "mean_absolute_difference_as_percent_of_the_mean_size": 17.6, "mean_absolute_difference_in_changes_between_members_as_percent_of_their_mean_size": 159.8}, "r²SCAN against HSE06": {"on_each_member's_sign": {"agree": 4, "disagree": 0}, "on_each_pair's_order": {"agree": 5, "disagree": 0, "too_close_to_tell": 1}, "mean_difference": -0.203, "mean_absolute_difference_as_percent_of_the_mean_size": 20.7, "mean_absolute_difference_in_changes_between_members_as_percent_of_their_mean_size": 81.5}, "r²SCAN+rVV10 against HSE06": {"on_each_member's_sign": {"agree": 4, "disagree": 0}, "on_each_pair's_order": {"agree": 5, "disagree": 0, "too_close_to_tell": 1}, "mean_difference": -0.407, "mean_absolute_difference_as_percent_of_the_mean_size": 41.6, "mean_absolute_difference_in_changes_between_members_as_percent_of_their_mean_size": 135.9}, "RPBE against HSE06": {"on_each_member's_sign": {"agree": 4, "disagree": 0}, "on_each_pair's_order": {"agree": 3, "disagree": 0, "too_close_to_tell": 3}, "mean_difference": 0.22, "mean_absolute_difference_as_percent_of_the_mean_size": 22.4, "mean_absolute_difference_in_changes_between_members_as_percent_of_their_mean_size": 45.7}}}, {"quantity": "the reaction energy between the separated reactants and products, in eV", "methods_and_checks": ["Plane-wave PAW DFT, with waves that fade out about a cutoff of 510 eV and end at 561, the one k-point (¼, ¼, ¼) and 0.01 eV of Gaussian smearing. A learned potential proposed each route, and r²SCAN and HSE06 each relaxed its ends and its elastic band, unless a member's note says otherwise. The other hybrids are single points on HSE06's path, and the other functionals on r²SCAN's. Each member has its own lowest route, so the partner atoms can differ, as well as what the series changes. A route has a start and an end. Each is this route's own local minimum, with the reactants or the products side by side, and their lowest form can lie well under it. A site alone was relaxed once from the clean stack's structure, with no search for lower forms. Against 10 measured activation energies of H₂'s reaction with dangling bonds and of the H's loss, with zero-point terms, HSE06 was 0.35 eV off on average (16% of their size). That missed our marks, but beat predicting no change between like cases. The others' mean misses were: HISS 0.36 eV (17%), r²SCAN 0.39 eV (18%). At the Si and Ge of a channel, its barriers counted from H₂ in the gas were on average 0.33 eV too low (21%), and its energies to free an H atom 0.48 eV too high (18%). Some of the measured barriers count from H₂ dissolved in the oxide, which could move that first error by 0.1 eV (6%) either way. Those are all in Si, SiGe, SiC or SiO₂, and no other material's, passivant's or step's energy was checked."], "members": [{"member": "HCl", "note": "In HSE06 and r²SCAN the H that is given off ends bonded to Hf140, and not as a free atom. In HSE06 and r²SCAN the program warned that an end may lie above its minimum, which would make the barrier from it too low. The two paths differ in whether Hf140–O286 changes, so some of the functionals' spread may come from that.", "HSE06": 0.51, "HISS": 0.41, "LC-ωPBE": 0.39, "r²SCAN": 0.45, "r²SCAN+rVV10": 0.25, "RPBE": 0.87}, {"member": "H₂", "note": "In HSE06 and r²SCAN the H that is given off ends bonded to Hf140, and not as a free atom. In r²SCAN the top still has the end's bonds unstretched. They change between other images, where a top of their own wasn't climbed, and could be higher. The two paths differ in whether Hf140–O286 and Hf239–O286 change, so some of the functionals' spread may come from that.", "HSE06": 1.07, "HISS": 1.0, "LC-ωPBE": 0.93, "r²SCAN": 1.2, "r²SCAN+rVV10": 1.18, "RPBE": 1.26}], "agreement": {"margin": 0.05, "all methods": {"on_each_member's_sign": {"agree": 2, "disagree": 0}, "on_each_pair's_order": {"agree": 1, "disagree": 0}}, "HISS against HSE06": {"on_each_member's_sign": {"agree": 2, "disagree": 0}, "on_each_pair's_order": {"agree": 1, "disagree": 0}, "mean_difference": -0.085, "mean_absolute_difference_as_percent_of_the_mean_size": 10.8, "mean_absolute_difference_in_changes_between_members_as_percent_of_their_mean_size": 5.4}, "LC-ωPBE against HSE06": {"on_each_member's_sign": {"agree": 2, "disagree": 0}, "on_each_pair's_order": {"agree": 1, "disagree": 0}, "mean_difference": -0.13, "mean_absolute_difference_as_percent_of_the_mean_size": 16.5, "mean_absolute_difference_in_changes_between_members_as_percent_of_their_mean_size": 3.6}, "r²SCAN against HSE06": {"on_each_member's_sign": {"agree": 2, "disagree": 0}, "on_each_pair's_order": {"agree": 1, "disagree": 0}, "mean_difference": 0.035, "mean_absolute_difference_as_percent_of_the_mean_size": 12.0, "mean_absolute_difference_in_changes_between_members_as_percent_of_their_mean_size": 33.9}, "r²SCAN+rVV10 against HSE06": {"on_each_member's_sign": {"agree": 2, "disagree": 0}, "on_each_pair's_order": {"agree": 1, "disagree": 0}, "mean_difference": -0.075, "mean_absolute_difference_as_percent_of_the_mean_size": 23.4, "mean_absolute_difference_in_changes_between_members_as_percent_of_their_mean_size": 66.1}, "RPBE against HSE06": {"on_each_member's_sign": {"agree": 2, "disagree": 0}, "on_each_pair's_order": {"agree": 1, "disagree": 0}, "mean_difference": 0.275, "mean_absolute_difference_as_percent_of_the_mean_size": 34.8, "mean_absolute_difference_in_changes_between_members_as_percent_of_their_mean_size": 30.4}}}]}